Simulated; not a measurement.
{"formula": "Ag5AuSn2", "space_group": "Pbam", "property": "plasma frequency and Fermi velocity", "method": {"name": "r²SCAN", "program": "The DFT code and BoltzTraP2 26.3.1", "known_error": "In our tests on 28 metals, its plasma frequencies missed the measured ones by 13% in the median and were mostly too high, most of all in the magnets Fe and FeSn, at 1.7 and 2.6 times the measured."}, "notes": ["BoltzTraP2 interpolated the bands from 2112 irreducible k-points. The sums over the Fermi surface are at 300 K, without spin–orbit coupling. The plasma frequency is Drude's, unscreened. All electrons are taken to have one mean free path λ, which isn't calculated. Correlations that make electrons heavier are left out.", "The remaining notes are on the crystal's structure and ground state.", "r²SCAN puts grey tin, the reference for Sn, about 0.1 eV per atom too far below white tin, the metal (against the real difference in Mehl et al., arXiv:2010.07168). So a metal's formation energy can be about 0.1 eV too high for each Sn atom, as our fit to measured intermetallics also finds, with a wide scatter. That changes its energy above the hull only where elemental Sn is a competing phase."], "structure": {"cell": {"a": 6.013, "b": 12.034, "c": 4.172}, "sites": [["Ag", "2a", 0, 0, 0], ["Ag", "4g", 0.0141, 0.2512, 0], ["Ag", "4h", 0.2337, 0.872, 0.5], ["Au", "2c", 0, 0.5, 0], ["Sn", "4h", 0.2371, 0.6219, 0.5]], "relaxed_in": "r²SCAN", "starting_structure": "a calculated one from the Alexandria database"}, "values": {"plasma_frequency_eV": 7.1, "rms_fermi_velocity_1e5_m_per_s": 11.1, "resistivity_times_mean_free_path_1e-16_ohm_m2": 11.2, "lowest_plasma_frequency_eV": 7.03, "highest_plasma_frequency_eV": 7.2, "resistivity_times_mean_free_path_along_best_axis_1e-16_ohm_m2": 10.6, "resistivity_times_mean_free_path_along_worst_axis_1e-16_ohm_m2": 11.9}, "ground_state": {"method": "r²SCAN", "program": "dft", "energy_above_hull_meV_per_atom": 56, "magnetic_order": "none"}, "notes_on_the_results": {"notes": ["The plasma frequency is 7.20 eV along a, 7.08 along c and 7.03 along b, with a root mean square of 7.10. On their own k-mesh, these sums have 0.30 states per eV and atom at the Fermi level.", "The resistivity times λ is 10.6 × 10⁻¹⁶ Ω m² along a, 11.2 along c and 11.9 along b, with a harmonic mean of 11.2."]}, "run_times": {"this_property": ["r²SCAN single point with band energies, 13 runs (16 atoms, 160 k-points): from 13 s (bands at 56 k-points) to 90 s (bands at 528 k-points) on 16 vCPUs (Intel Xeon), summing to 14 min.", "BoltzTraP2, band interpolation and Boltzmann transport, 5 runs (16 atoms, 10 bands): from 17 s (56 irreducible k-points) to 44 s (2,112 irreducible k-points) on 4 vCPUs (Intel Xeon), summing to 2.2 min.", "Together these used 4.0 vCPU-hours."]}}